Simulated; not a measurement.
{"formula": "Ba2PdPaS5", "space_group": "Cmc2_1", "property": "orbital make-up of the electronic states", "method": {"name": "r²SCAN+rVV10, with Löwdin's projections of the states", "program": "our DFT code", "known_error": "In our tests on 61 crystals, our DFT code and VASP agreed within 0.05 eV on a centre and 1 point on a share nine times in ten, but another choice of orbitals often changes a share by 10 to 60% of itself, and typically moves a centre by 0.1 eV, or by 0.3 for an early metal's d and 0.7 for a metal's p."}, "notes": ["Our DFT code projects the states on free atoms' orbitals, made orthogonal by Löwdin's method, and our own script averages over energy, so counts and shares are approximate.", "A shell's centre is the mean energy of the middle 80% of its filled states, over all its element's atoms, and its marks are the means around their 10% and 90% points. Its count includes its share of the bonds, so a formally empty shell has one too.", "Energies are from the Fermi level, and states are counted down to −12 eV, or −17 for Ba 5p, Pa 6d and S 3p. A shell may have gaps between its marks, so its centre is a mean and needn't be a level. Weight in a distant band can pull a mark far out, and the centre too.", "In reality the 5f states of Pa are much changed by spin–orbit coupling and by correlation, which are left out, so their figures are only a rough guide.", "Densities of states are of both spins, and are converged to about 5%, except beside narrow peaks and in dips. Those at the Fermi level are averaged over about 0.1 eV, so beside a steep edge they take in its tail.", "The rest of the states lies in shells that aren't named, such as most elements' outer s, or in no orbital, as between the atoms. Most metals' empty p shells aren't projected on, so their neighbours' counts and shares take in part of that weight.", "The empty d shell of Ba is projected on for the shares, and not for the counts.", "The d shells of Ba and Pa are wide enough to take in part of the neighbours' states, so their weight in the filled states and at the Fermi level can be too high.", "These states are calculated without spin–orbit coupling, which would split Ba 5p.", "The remaining notes are on the crystal's structure and ground state.", "Few compounds of Pa have been made, so a missing competing phase is likelier than usual.", "r²SCAN puts the filled 5f levels of protactinium too high and the empty ones too low, which can close a gap."], "structure": {"cell": {"a": 4.053, "b": 17.578, "c": 12.863}, "sites": [["Ba", "4a", 0, 0.117, 0], ["Ba", "4a", 0, 0.1179, 0.3547], ["Pd", "4a", 0, 0.4438, 0.0953], ["Pa", "4a", 0, 0.1876, 0.6798], ["S", "4a", 0, 0.0381, 0.6895], ["S", "4a", 0, 0.3033, 0.0391], ["S", "4a", 0, 0.3034, 0.3201], ["S", "4a", 0, 0.336, 0.6779], ["S", "4a", 0, 0.5005, 0.9262]], "relaxed_in": "r²SCAN+rVV10", "starting_structure": "a calculated one from the Alexandria database"}, "values": {"filled_shells": {"Ba 5p": {"electrons_per_atom": 6.0, "centre_eV": -12.72, "lower_mark_eV": -13.6, "upper_mark_eV": -11.4}, "Pd 4d": {"electrons_per_atom": 9.0, "centre_eV": -2.65, "lower_mark_eV": -4.6, "upper_mark_eV": -0.6}, "Pa 6d": {"electrons_per_atom": 2.8, "centre_eV": null, "lower_mark_eV": null, "upper_mark_eV": -2.0}, "Pa 5f": {"electrons_per_atom": 1.7, "centre_eV": -2.0, "lower_mark_eV": -3.7, "upper_mark_eV": -0.4}, "S 3p": {"electrons_per_atom": 4.8, "centre_eV": -2.9, "lower_mark_eV": -4.6, "upper_mark_eV": -1.1}}, "states_at_the_fermi_level_per_eV_per_atom": 0.26, "mean_states_per_eV_per_atom_in_ranges_from_the_fermi_level": {"−1.5 to 0 eV": 0.5, "−0.3 to 0 eV": 0.33, "0 to 0.3 eV": 0.27, "0 to 1.5 eV": 0.78}, "shares_at_the_fermi_level_percent": {"S 3p": 43, "Pd 4d": 33, "Pa 5f": 11, "Pa 6d": 5, "Ba 5d": 4, "the rest": 4}, "states_at_the_fermi_level_per_eV_per_atom_of_its_element": {"Ba 5d": 0.044, "Pd 4d": 0.76, "Pa 6d": 0.11, "Pa 5f": 0.26, "S 3p": 0.2}}, "ground_state": {"method": "r²SCAN+rVV10", "program": "our DFT code", "energy_above_hull_meV_per_atom": 72, "magnetic_order": "none"}, "notes_on_the_results": {"notes": ["Part of Pa 6d lies far down, among the s bands, which pull its lower mark down to −13.1 eV, and can pull its centre too, which comes out at −5.14 eV, so neither is given as a value.", "Within 1.5 eV of the Fermi level the density of states, per eV and atom and averaged over about 0.1 eV, is highest (1.88) at +1.00 eV. It stays above half of that from +0.78 to +1.18 eV. Within 1.5 eV of the Fermi level it is lowest (0.10) at +0.50 eV."]}, "run_times": {"this_property": ["Our DFT code, r²SCAN+rVV10 single point with density of states, 2 runs (18 atoms, 243 k-points, 1,445-point k-mesh for the density of states): 4.9 to 5.4 min each on 16 vCPUs (Intel Xeon).", "Of these, the runs added for the analysis of the shells (methods run: r²SCAN+rVV10) used 78 vCPU-minutes.", "Of these, the runs added for the analysis of the Fermi level (methods run: r²SCAN+rVV10) used 86 vCPU-minutes.", "A calculation may also rest on runs that weren't added for it."]}}